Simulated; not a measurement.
{"formula": "C12H6N2S3", "space_group": "P-1", "property": "refractive index and optical absorption", "method": {"name": "r²SCAN+rVV10 by independent particles, moved to HSE06's gap, without excitons, local fields, phonons or spin–orbit coupling", "program": "dft", "known_error": "In our tests on three crystals of molecules or rare-gas atoms the refractive index was 6 to 9% too high, partly because their relaxed cells are denser than the measured ones."}, "notes": ["Local fields, which are strong in a molecule or a molecular ion, would lower the index most along its bonds, and can halve the birefringence.", "The onsets rest on HSE06's gap, which is too narrow in such crystals, and leave out excitons, which lower a real edge and so take back much of that error, or reverse it. In our two tests, that gap lay 0.3 and 0.4 eV above the measured edge of absorption.", "Coordinates of k are in the reciprocal axes of the conventional cell."], "caution": "The crystal's structure or ground state is in some doubt; see the notes after the results.", "structure": {"cell": {"a": 6.693, "b": 9.259, "c": 9.449, "alpha": 102.51, "beta": 97.79, "gamma": 101.04}, "sites": [["C", "2i", 0.0339, 0.1166, 0.2765], ["C", "2i", 0.0448, 0.2389, 0.4], ["C", "2i", 0.1023, 0.7942, 0.5169], ["C", "2i", 0.1202, 0.0079, 0.7324], ["C", "2i", 0.2126, 0.3165, 0.136], ["C", "2i", 0.2366, 0.4403, 0.2631], ["C", "2i", 0.2538, 0.485, 0.9921], ["C", "2i", 0.2596, 0.5143, 0.8524], ["C", "2i", 0.2874, 0.6082, 0.1189], ["C", "2i", 0.298, 0.6616, 0.8395], ["C", "2i", 0.3267, 0.7582, 0.1029], ["C", "2i", 0.331, 0.7837, 0.9652], ["H", "2i", 0.1368, 0.7223, 0.421], ["H", "2i", 0.1623, 0.1153, 0.815], ["H", "2i", 0.2341, 0.4182, 0.7575], ["H", "2i", 0.3036, 0.6848, 0.7323], ["H", "2i", 0.3502, 0.851, 0.2003], ["H", "2i", 0.3572, 0.8986, 0.9515], ["N", "2i", 0.2178, 0.3393, 0.0047], ["N", "2i", 0.2759, 0.5815, 0.2538], ["S", "2i", 0.1993, 0.1281, 0.149], ["S", "2i", 0.2289, 0.4119, 0.4413], ["S", "2i", 0.2483, 0.9753, 0.588]], "relaxed_in": "r²SCAN+rVV10", "starting_structure": "a measured one from the Crystallography Open Database"}, "values": {"refractive_index_at_long_wavelengths": 2.02, "electronic_permittivity": 4.09, "refractive_index_at_589_nm": 2.16, "refractive_index_at_589_nm_by_polarisation": {"at 17° from a": 1.73, "at 49° from c": 2.04, "at 41° from b": 2.6}, "birefringence_at_long_wavelengths": 0.665, "birefringence_at_589_nm": 0.871, "abbe_number": null, "onset_of_direct_absorption_at_1_per_μm_eV": 2.7, "onset_above_band_gap_eV": 0.01, "onset_of_direct_absorption_at_10_per_μm_eV": 2.98, "direct_absorption_at_589_nm_per_μm": 0, "efficiency_of_an_ideal_solar_cell_0.5_μm_thick_by_direct_absorption_percent": 8.7}, "ground_state": {"method": "r²SCAN+rVV10", "program": "dft", "energy_above_hull_meV_per_atom": 272, "magnetic_order": "none"}, "notes_on_the_results": {"notes": ["Every transition is moved up by 0.71 eV, which makes the least direct gap 2.70 eV, as in HSE06. That is also its band gap, to within 0.02 eV.", "The transition across r²SCAN+rVV10's least direct gap, at a point near k = (0.05, 0.25, −0.41), is weak: its Kane energy 2|p|²/m is 0.21 eV, as a mean over polarisations. The first transition at that point whose mean Kane energy is 1 eV or more lies 1.79 eV higher.", "Some polarisation reaches 1 per μm at 2.70 eV, and each has done so by 3.64 eV. But they don't all reach it at once until 3.93 eV.", "Up to 10 eV, the mean ε₂, smoothed by 0.1 eV, has peaks of 3.1 at 3.2 eV, 6.1 at 4.6 eV, 4.1 at 5.3 eV and 2.4 at 6.5 eV.", "The mean index rises by 0.1701 from 656 to 486 nm, for an Abbe number of 6.8, which doesn't count, since the crystal absorbs at or near those wavelengths.", "Sunlight (AM1.5G) offers 4.1 mA/cm² above the band gap of 2.69 eV, of which a film 500 nm thick on a mirror, with no reflection at its front, absorbs 3.9. With only the radiative loss of a perfect absorber with that gap, a film's efficiency would be 8.7%.", "The remaining notes are on the crystal's structure and ground state.", "In our tests on crystals of molecules, so narrow a gap in r²SCAN+rVV10 was typically 25 to 40% narrower than HSE06's, which may itself be too narrow."]}, "run_times": {"this_property": ["HSE06 single point with band energies (46 atoms, 24 k-points, bands at 6 k-points): 26 s on 32 vCPUs (AMD EPYC).", "r²SCAN+rVV10 single point with independent-particle optics (46 atoms, 45 k-points, 206 bands, k·p interpolation between the k-points): 48 s on 16 vCPUs (Intel Xeon).", "r²SCAN+rVV10 single point with independent-particle optics (46 atoms, 45 k-points, 1 k-point for the optics, 63 empty bands): 33 s on 16 vCPUs (Intel Xeon).", "Together these used 35 vCPU-minutes."]}}